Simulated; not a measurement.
{"formula": "MoO3", "space_group": "Pnma", "property": "relaxed structure and ground state", "method": {"name": "optB86b-vdW", "program": "VASP 6.6.1", "in_general": "The crystal is relaxed with density functional theory in VASP, a plane-wave PAW code, using optB86b-vdW, a nonlocal van der Waals functional, with spin. DFT starts from a learned potential's guess (PET-MAD or PET-OMat) where that lies near the starting structure, and from the starting structure too where the guess goes far. A few collinear magnetic orders are tried wherever a moment survives, and the relaxation keeps the starting symmetry unless such an order lowers it. All this is at 0 K, for perfectly ordered crystals, without zero-point energy, spin–orbit coupling or a Hubbard U. VASP gives the energies, forces and stresses, and our own optimiser moves the atoms and the cell, with the stress corrected for the finite cutoff."}, "structure": {"cell": {"a": 14.132, "b": 3.699, "c": 3.909}, "sites": [["Mo", "4c", 0.1029, 0.25, 0.0731], ["O", "4c", 0.087, 0.25, 0.5198], ["O", "4c", 0.2214, 0.25, 0.0323], ["O", "4c", 0.4348, 0.25, 0.499]], "relaxed_in": "optB86b-vdW", "starting_structure": "a measured one from the Crystallography Open Database", "before_relaxation": {"space_group": "Pnma", "cell": {"a": 13.86, "b": 3.697, "c": 3.962}, "sites": [["Mo", "4c", 0.1013, 0.25, 0.085], ["O", "4c", 0.0881, 0.25, 0.5211], ["O", "4c", 0.2212, 0.25, 0.0348], ["O", "4c", 0.4361, 0.25, 0.5019]]}}, "values": {"volume_Å3_per_atom": 12.77, "density_g_per_cm3": 4.68, "formation_energy_eV_per_atom": -2.033, "band_gap_eV": 1.82, "least_direct_gap_eV": 2.69, "magnetic_order": "none"}, "measured": ["Measured at an unlisted temperature: a = 13.860 Å, b = 3.697 Å and c = 3.962 Å (Sitepu, Powder Diffraction, 2009; COD 9014987). The relaxed volume is 0.7% larger. In the measured cell, the relaxed fractional coordinates put every atom within 0.06 Å of its measured place."], "notes_on_the_results": {"notes": ["Relaxed MoO₃: space group Pnma, 16 atoms in the primitive cell, 12.77 Å³ per atom, 4.68 g/cm³", "Neighbours: Mo has 6 O at 1.68 to 2.39 Å [MoO₆ octahedron, uneven bonds, angles 73 to 105°]. O1 has 2 Mo at 1.76 and 2.17 Å (167° apart). O2 has 1 Mo at 1.68 Å. O3 has 3 Mo (2 at 1.95 and 1 at 2.39 Å, the nearest two 144° apart). The shortest Mo–Mo distance is 3.49 Å.", "The strongest bonds, judged by their lengths, form layers, and the shortest contact between those is O–O at 2.81 Å.", "Formation energy: −2.033 eV per atom, from bcc Mo (space group Im-3m) and O₂ molecules.", "Magnetism: no moments survive from a start with parallel spins.", "Band gap (optB86b-vdW): 1.82 eV, indirect, from the zone-boundary point k = (0, 0.5, 0.5) to Γ. The least direct gap is 2.69 eV, at Γ. Here k is in the reciprocal axes of the conventional cell."]}, "run_times": {"this_calculation": ["VASP, optB86b-vdW single point (16 atoms, 24 k-points, spin-polarised, light settings): 79 s on 32 vCPUs (Intel Xeon).", "The learned potential PET-OMat, finite-difference Hessian to precondition DFT's relaxation, 2 runs (16 atoms): 6 to 14 s each on 4 vCPUs (AMD EPYC).", "VASP, optB86b-vdW relaxation, 2 runs (16 atoms): 2.7 min (112 k-points, 3 steps) and 2.9 min (24 k-points, 5 steps) on 32 vCPUs (AMD EPYC).", "VASP, optB86b-vdW single point with band energies (16 atoms, 50 k-points, bands at 75 k-points): 1.9 min on 32 vCPUs (Intel Xeon).", "Together these used 4.7 vCPU-hours."]}}